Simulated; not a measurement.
{"formula": "CrMnRh4Al2", "space_group": "P4/mmm", "property": "Bader charges", "method": {"name": "r²SCAN, with Bader's analysis of the density", "program": "our DFT code", "known_error": "In our tests on over 100 crystals, our DFT code's and VASP's mean charges of an element differed by 0.01 e in the median, and by about 0.3 e at most, in perchlorates, where our DFT code's match a calculation with all the electrons."}, "notes": ["Sites are numbered by element in the order of the structure's list, and are given only where an element's atoms differ by 0.05 e or more.", "A Bader charge is not an oxidation state: in a salt it's usually smaller, and in an alloy it also counts how the atoms share the space.", "Our own script averages the atoms' charges, and gives any maximum of the density on a bond between two like atoms of a non-metal or metalloid to those atoms.", "Electrons between the atoms, as in an electride, count as an atom's unless the density has a maximum there.", "The remaining notes are on the crystal's structure and ground state.", "r²SCAN puts the magnetic metals Cr, Fe and Co too low in energy beside many of their compounds, so one that has been made can seem unstable, most of all where that element is among its competing phases.", "r²SCAN can give a metal moments that are too large, or that the real one lacks, and can choose the wrong order."], "caution": "The crystal's structure or ground state is in some doubt; see the notes after the results.", "values": {"mean_charges_e": {"Cr": 0.98, "Mn": 0.85, "Rh": -1.42, "Al": 1.92}, "charges_of_unlike_sites_e": {"Al1": 1.87, "Al2": 1.97}, "mean_basin_volumes_Å3": {"Cr": 9.7, "Mn": 10.0, "Rh": 19.3, "Al": 5.8}}, "structure": {"cell": {"a": 4.24, "c": 6.026}, "sites": [["Cr", "1a", 0, 0, 0], ["Mn", "1d", 0.5, 0.5, 0.5], ["Rh", "4i", 0, 0.5, 0.2461], ["Al", "1b", 0, 0, 0.5], ["Al", "1c", 0.5, 0.5, 0]], "relaxed_in": "r²SCAN", "starting_structure": "a calculated one from the Open Quantum Materials Database"}, "ground_state": {"method": "r²SCAN", "program": "our DFT code", "energy_above_hull_meV_per_atom": 9, "magnetic_order": "antiferromagnetic"}, "notes_on_the_results": {"notes": ["The remaining notes are on the crystal's structure and ground state.", "In its magnetic order, a distortion shifts atoms by up to 0.02 Å, which is averaged out in the structure that is given."]}, "run_times": {"this_property": ["Our DFT code, r²SCAN single point with Bader charges (32 atoms, 216 k-points, spin-polarised): 73 s on 16 vCPUs (AMD EPYC)."]}}